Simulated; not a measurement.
{"formula": "Hg2SeO2F2", "space_group": "P2/c", "property": "effective masses", "method": {"name": "r²SCAN+rVV10 without spin–orbit coupling or phonons, as the bare bands' conductivity masses, averaged over each edge's carriers at 300 K", "program": "The DFT code and BoltzTraP2 26.3.1", "known_error": "In our tests against HSE06 with spin–orbit coupling, r²SCAN's mean masses were 8% off for the electrons of 12 semiconductors and 13% off for the holes of nine, which were mostly too light."}, "notes": ["A carrier's mass is the harmonic mean over directions.", "The distance to the next band is the least at one k-point, among the states within 0.1 eV of the edge.", "Spin–orbit coupling on its heavy atoms can change the masses markedly.", "Coordinates of k are in the reciprocal axes of the conventional cell.", "The remaining notes are on the crystal's structure and ground state.", "The gap in r²SCAN+rVV10 is typically 20 to 30% too narrow, by our tests."], "values": {"electron_mass_mₑ": 1.6, "electron_masses_by_direction_mₑ": {"normal to the bc plane": 0.68, "along c": 3.3, "along b": 9.5}, "electron_density_of_states_mass_mₑ": 4.3, "effective_density_of_conduction_states_at_300_K_per_cm3": 2.2e+20, "conduction_bottom_at": "near k = (0.45, 0, 0.32)", "distance_to_the_next_conduction_band_eV": 0.0, "hole_mass_mₑ": 1.9, "hole_masses_by_direction_mₑ": {"at 21° from [101]": 0.87, "at 11° from [10−1]": 3.5, "along b": 5.9}, "hole_density_of_states_mass_mₑ": 2.4, "effective_density_of_valence_states_at_300_K_per_cm3": 9.4e+19, "valence_top_at": "zone-boundary point k = (0.5, 0.5, 0)", "distance_to_the_next_valence_band_eV": 0.14}, "structure": {"cell": {"a": 6.556, "b": 4.712, "c": 7.858, "beta": 92.67}, "sites": [["Hg", "4g", 0.3259, 0.0913, 0.0351], ["Se", "2e", 0, 0.4681, 0.25], ["O", "4g", 0.027, 0.2365, 0.0872], ["F", "4g", 0.2918, 0.4695, 0.2988]], "relaxed_in": "r²SCAN+rVV10", "starting_structure": "a calculated one, made by putting other elements into a structure from the Materials Project or the Crystallography Open Database and relaxing it with the learned potential PET-OMat"}, "ground_state": {"method": "r²SCAN+rVV10", "program": "dft", "energy_above_hull_meV_per_atom": 27, "magnetic_order": "none"}, "run_times": {"this_property": ["r²SCAN+rVV10 single point with band energies, 6 runs (14 atoms, 48 k-points): from 5 s (bands at 74 k-points) to 54 s (bands at 320 k-points) on 16 vCPUs, summing to 95 s.", "r²SCAN+rVV10 single point with band energies (14 atoms, 48 k-points, bands at 1 k-point): 10 s on 4 vCPUs (Intel Xeon).", "BoltzTraP2, band interpolation and Boltzmann transport (14 atoms, 6 bands, 606 irreducible k-points): 26 s on 4 vCPUs (Intel Xeon).", "Together these used 28 vCPU-minutes."]}}